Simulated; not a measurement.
{"formula": "YBiTeO6", "space_group": "P-31c", "property": "spin–orbit splittings at the band edges", "method": {"name": "r²SCAN with spin–orbit coupling", "program": "dft", "known_error": "In our tests on 11 semiconductors with no atom heavier than tellurium, r²SCAN's split-off energies were typically 5% under the measured ones (in Carrier and Wei, arXiv:cond-mat/0403409), while its gaps are usually too narrow, and its spin splittings have had only one test against measurement (Sakano et al., arXiv:1205.3005)."}, "notes": ["The bands, and so the gap, were made self-consistent with spin–orbit coupling, with no atom moved.", "The crystal has an inversion, which with time reversal keeps every level twofold, so no band's spins are split.", "The remaining notes are on the crystal's structure and ground state.", "With spin–orbit coupling a gap in r²SCAN is usually too narrow, so it needn't be nearer the real one than the gap without."], "values": {"r²SCAN_gap_without_the_coupling_eV": 2.67, "r²SCAN_gap_with_the_coupling_eV": 2.29, "valence_top_at": "Γ", "conduction_bottom_at": "Γ", "valence_spin_splitting_meV": 0, "valence_spin_splitting_coefficient_α_eV_Å": 0, "conduction_spin_splitting_meV": 0, "conduction_spin_splitting_coefficient_α_eV_Å": 0}, "structure": {"cell": {"a": 5.591, "c": 9.497}, "sites": [["Y", "2c", "1/3", "2/3", 0.25], ["Bi", "2b", 0, 0, 0], ["Te", "2d", "2/3", "1/3", 0.25], ["O", "12i", 0.0435, 0.3811, 0.6365]], "relaxed_in": "r²SCAN", "starting_structure": "a calculated one from the Alexandria database"}, "ground_state": {"method": "r²SCAN", "program": "dft", "energy_above_hull_meV_per_atom": 94, "magnetic_order": "none"}, "notes_on_the_results": {"notes": ["Without the coupling, neither edge is a threefold level that lies clear of the other bands, so no split-off energy is given.", "The remaining notes are on the crystal's structure and ground state.", "Without spin–orbit coupling, a wide gap in r²SCAN of an oxide of Bi is typically within about 10% of the measured edge of absorption."]}, "run_times": {"this_property": ["r²SCAN+SOC single point with band energies (18 atoms, 48 k-points, with a search for the band edges over many further k-points): 12 s on 16 vCPUs (AMD EPYC)."]}}